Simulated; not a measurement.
{"formula": "Sc4AgAl", "space_group": "C2/m", "property": "orbital make-up of the electronic states", "method": {"name": "r²SCAN, with Löwdin's projections of the states", "program": "our DFT code", "known_error": "In our tests on 61 crystals, our DFT code and VASP agreed within 0.05 eV on a centre and 1 point on a share nine times in ten, but another choice of orbitals often changes a share by 10 to 60% of itself, and typically moves a centre by 0.1 eV, or by 0.3 for an early metal's d and 0.7 for a metal's p."}, "notes": ["Our DFT code projects the states on free atoms' orbitals, made orthogonal by Löwdin's method, and our own script averages over energy, so counts and shares are approximate.", "A shell's centre is the mean energy of the middle 80% of its filled states, over all its element's atoms, and its marks are the means around their 10% and 90% points. Its count includes its share of the bonds, so a formally empty shell has one too.", "Energies are from the Fermi level, and states are counted down to −12 eV, or −17 for Sc 3d and Al 3p. A shell may have gaps between its marks, so its centre is a mean and needn't be a level. Weight in a distant band can pull a mark far out, and the centre too.", "Densities of states are of both spins, and are converged to about 5%, except beside narrow peaks and in dips. Those at the Fermi level are averaged over about 0.1 eV, so beside a steep edge they take in its tail.", "The rest of the states lies in shells that aren't named, such as most elements' outer s, or in no orbital, as between the atoms. Most metals' empty p shells aren't projected on, so their neighbours' counts and shares take in part of that weight.", "The d shell of Sc is wide enough to take in part of the neighbours' states, so its weight in the filled states and at the Fermi level can be too high.", "The remaining notes are on the crystal's structure and ground state.", "r²SCAN can give a metal moments that are too large, or that the real one lacks, and can choose the wrong order."], "caution": "The crystal's structure or ground state is in some doubt; see the notes after the results.", "structure": {"cell": {"a": 11.771, "b": 3.37, "c": 6.797, "beta": 106.74}, "sites": [["Sc", "4i", 0.3453, 0, 0.6725], ["Sc", "4i", 0.3467, 0, 0.1738], ["Ag", "2a", 0, 0, 0], ["Al", "2c", 0, 0, 0.5]], "relaxed_in": "r²SCAN", "starting_structure": "a calculated one from the Alexandria database"}, "values": {"filled_shells": {"Sc 3d": {"electrons_per_atom": 1.9, "centre_eV": -1.17, "lower_mark_eV": -3.7, "upper_mark_eV": -0.3}, "Ag 4d": {"electrons_per_atom": 9.7, "centre_eV": -5.26, "lower_mark_eV": -5.6, "upper_mark_eV": -4.8}, "Al 3p": {"electrons_per_atom": 2.7, "centre_eV": -2.14, "lower_mark_eV": -4.8, "upper_mark_eV": -0.5}}, "states_at_the_fermi_level_per_eV_per_atom": 0.63, "mean_states_per_eV_per_atom_in_ranges_from_the_fermi_level": {"−1.5 to 0 eV": 0.83, "−0.3 to 0 eV": 0.7, "0 to 0.3 eV": 0.63, "0 to 1.5 eV": 1.07}, "shares_at_the_fermi_level_percent": {"Sc 3d": 72, "Al 3p": 10, "Ag 4d": 2, "the rest": 16}, "states_at_the_fermi_level_per_eV_per_atom_of_its_element": {"Sc 3d": 0.68, "Ag 4d": 0.087, "Al 3p": 0.38}}, "ground_state": {"method": "r²SCAN", "program": "our DFT code", "energy_above_hull_meV_per_atom": 52, "magnetic_order": "ferromagnetic", "kind_of_order_is_decided_in_this_method": false}, "notes_on_the_results": {"notes": ["Within 1.5 eV of the Fermi level the density of states, per eV and atom and averaged over about 0.1 eV, is highest (1.62) at +1.30 eV. Within 1.5 eV of the Fermi level it is lowest (0.60) at −1.35 eV.", "The remaining notes are on the crystal's structure and ground state.", "The magnetic order is undecided, since the lowest states are too close to rank with confidence."]}, "run_times": {"this_property": ["Our DFT code, r²SCAN single point with density of states (6 atoms, 726 k-points, 4,000-point k-mesh for the density of states, spin-polarised): 50 s on 16 vCPUs (AMD EPYC)."]}}